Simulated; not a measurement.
{"material": "amorphous Si₄₈H₂₈C₁₈N₆ at 1.951 g/cm³", "nominal_atomic_percent": {"C": 18.0, "H": 28.0, "N": 6.0, "Si": 48.0}, "how_its_cells_were_made": "Learned potentials (NEPs) cooled 6 melts of about 123 atoms (starting temperature 2900 to 3200 K) at 6.4 to 7.1 K/ps, at the stated density. Of several coolings of each, the amorphous one of lowest energy was annealed by the learned potential PET-MAD. The amorphous ones were 3 from NEP89 and 2 from the NEP fitted to PBEsol. VASP, in r²SCAN+rVV10 without spin, then relaxed each glass's atoms at 0 K. Springs hindered gas molecules from forming while it was hot. The density is an input. So fast a quench leaves far more dangling bonds than a real film has, and the composition may really crystallise or unmix.", "caution": "Some of these results are doubtful; see the notes after them.", "remarks": ["Some of these results are doubtful; see the notes after them."], "cell": "Number 3 of 5. One cell's values scatter about the glass's.", "atoms_in_the_cell": {"C": 22, "H": 34, "N": 8, "Si": 59}, "structure": {"method": "A learned potential's quench, last relaxed in r²SCAN+rVV10 by our DFT code.", "cubic_cell_side_angstrom": 12.073, "positions_angstrom": {"C": [[1.64, 3.84, 12.02], [7.72, 8.21, 7.24], [11.24, 4.11, 7.05], [5.63, 9.72, 9.21], [3.24, 5.41, 9.93], [2.02, 0.8, 11.79], [7.87, 11.95, 8.69], [8.3, 3.32, 5.1], [6.97, 2.55, 7.69], [6.74, 1.93, 10.59], [4.94, 8.18, 5.79], [9.34, 6.16, 5.56], [1.42, 2.79, 9.18], [11.23, 4.8, 10.12], [4.99, 11.75, 11.62], [6.56, 5.46, 6.68], [5.82, 1.29, 5.61], [4.37, 3.41, 7.75], [7.95, 7.66, 10.1], [4.9, 0.43, 8.56], [6.41, 4.88, 9.78], [9.52, 2.47, 9.26]], "H": [[8.67, 3.43, 2.29], [10.81, 4.2, 4.33], [3.79, 2.52, 1.15], [10.22, 2.07, 3.54], [5.45, 0.98, 1.96], [3.28, 8.74, 3.66], [2.6, 3.59, 5.57], [3.78, 5.39, 0.63], [2.66, 10.18, 11.67], [0.16, 11.68, 10.53], [5.16, 6.99, 11.09], [4.7, 11.08, 4.43], [5.48, 6.58, 1.72], [5.17, 3.76, 11.94], [6.55, 10.93, 1.72], [8.44, 7.91, 3.57], [7.58, 5.56, 1.28], [7.47, 3.99, 0.08], [11.09, 0.14, 9.27], [3.8, 1.9, 3.76], [9.97, 5.56, 0.53], [3.22, 11.35, 1.64], [9.55, 5.9, 2.86], [4.13, 6.51, 3.7], [0.97, 2.53, 2.29], [7.04, 11.48, 4.13], [1.84, 6.61, 12.03], [6.1, 2.41, 3.14], [8.02, 1.29, 3.2], [5.69, 4.22, 2.07], [5.59, 8.38, 3.09], [7.23, 9.19, 4.68], [1.67, 4.83, 2.52], [11.54, 4.31, 1.64]], "N": [[5.11, 3.92, 4.93], [8.93, 5.49, 8.37], [3.72, 2.3, 10.45], [5.31, 7.11, 8.5], [3.63, 5.81, 6.51], [6.27, 10.68, 6.53], [11.51, 2.06, 11.39], [7.05, 5.68, 3.77]], "Si": [[7.63, 1.85, 6.11], [6.19, 11.19, 8.2], [11.76, 6.54, 9.43], [2.19, 6.99, 9.25], [8.1, 5.8, 9.92], [6.19, 4.17, 8.03], [1.83, 10.65, 5.69], [12.06, 5.95, 7.09], [9.42, 9.13, 7.35], [5.0, 6.12, 9.88], [3.13, 11.75, 8.48], [5.27, 1.79, 7.37], [8.17, 11.26, 10.44], [10.15, 4.2, 8.62], [5.14, 2.33, 4.25], [9.8, 2.45, 11.17], [9.8, 8.29, 9.67], [0.39, 9.14, 1.98], [9.97, 4.35, 5.54], [11.08, 10.79, 0.9], [5.93, 11.61, 5.11], [3.85, 4.17, 6.13], [10.58, 1.15, 8.32], [6.68, 8.22, 8.83], [7.79, 1.75, 9.06], [5.12, 6.65, 6.82], [7.93, 1.05, 11.82], [9.75, 4.81, 11.34], [8.81, 2.52, 3.46], [7.54, 8.37, 11.99], [2.26, 1.22, 9.94], [4.49, 7.92, 3.98], [1.94, 0.6, 6.66], [3.32, 8.93, 6.54], [6.42, 3.65, 11.17], [5.14, 1.05, 10.32], [0.17, 0.48, 11.76], [3.19, 3.62, 9.19], [10.66, 7.53, 5.89], [6.4, 5.52, 2.16], [0.88, 3.89, 1.68], [3.21, 11.45, 0.15], [6.11, 10.24, 10.97], [9.55, 9.73, 11.5], [8.61, 6.47, 3.86], [0.32, 2.44, 7.59], [3.73, 9.39, 8.84], [2.65, 5.39, 11.73], [8.99, 11.88, 7.16], [0.86, 10.68, 3.63], [10.66, 10.9, 3.24], [6.16, 0.11, 1.01], [8.17, 6.34, 7.0], [6.59, 9.06, 6.0], [0.38, 3.42, 10.66], [2.24, 6.77, 6.91], [6.73, 4.58, 5.07], [11.11, 8.7, 3.82], [2.85, 2.42, 0.02]]}}, "density": {"method": "It's an input.", "g_per_cm3": 1.95}, "pressure": {"method": "The static pressure at that density, in r²SCAN+rVV10 by our DFT code.", "known_error": "It was within 1.5 GPa of VASP's in 19 films. It depends on the quench, and isn't a prediction of a deposited film's stress.", "gpa": -2.4}, "thermal_conductivity": {"method": "Calculated by the harmonic theory of Allen and Feldman, in r²SCAN+rVV10 without spin, by our plane-wave PAW DFT code. That relaxed the cell's atoms again at its volume, to 0.003 eV/Å, and found its force constants by perturbation theory, at 500 eV and the k-point (¼, ¼, ¼). They were interpolated to 4×4×4 wavevectors. The long-ranged forces of the Born charges are left out in this cell, where the filled and empty levels at that k-point, which may be a defect's, lie within 0.5 eV, and the levels there are smeared by 0.05 eV. A mode's diffusivity sums its couplings to the others by the heat flux, and we gave that sum's delta function a Gaussian's standard deviation of 1.4 meV, which is four spacings of the lower half of the modes. The modes have Bose–Einstein statistics, and the structure is frozen at every temperature. Anharmonicity, the long free paths of sound waves, any electrons' heat and a film's interfaces are left out.", "known_error": "It failed its check, and can read far too low. For 17 films of silicon nitride, silicon and carbon at room temperature, it gave a median 0.7 of the measured value, and 0.4 to 1.0 for eight in ten. It told them apart no better than one constant does. Hydrogenated silicon came out at a third of the measured value, and a bulk diamond-like carbon at under a tenth. Three carbon films read 0.8 to 1.5 at room temperature, and 0.4 to 0.9 at 100 K.", "at_300_k_w_per_m_k": 0.468, "along_x_y_and_z_at_300_k_w_per_m_k": [0.574, 0.587, 0.245], "by_temperature_w_per_m_k": {"100 K": 0.239, "150 K": 0.333, "200 K": 0.395, "250 K": 0.438, "300 K": 0.468, "400 K": 0.507, "500 K": 0.53, "600 K": 0.544}}, "notes_on_the_results": {"caution": ["Some or all of this glass's cells have partly unmixed, into domains about as wide as a cell. So the values can depend on the cell's size, and needn't be a uniform glass's."], "remarks": ["1 of the 6 melts ended with crystallites or stacked layers, and is left out.", "The cells together hold free molecules, which a real film might lose: 2 C2H6, 3 CH4."]}, "run_times": ["r²SCAN+rVV10 relaxation, perturbation theory and Allen–Feldman sums in our DFT code (123 atoms): 1,505 s on 16 vCPUs (AMD EPYC)."]}